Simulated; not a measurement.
{"formula": "MgAg7In2Sn2", "space_group": "I4/mmm", "property": "electric field gradients and quadrupole couplings", "method": {"name": "r²SCAN", "program": "dft", "known_error": "In our tests on 74 crystals, 83 quadrupole couplings of various elements lay typically 10% from the measured ones, and within 25% four times in five, though small ones can be far off."}, "notes": ["The gradients are for atoms at rest. Vzz is the tensor's principal value of largest size. A coupling is the size of eQVzz/h, for the isotope's tabulated quadrupole moment Q (Stone, IAEA, INDC(NDS)-0833, 2021). A site's number counts its element's sites in the structure's order.", "Spin–orbit coupling is left out, which can move the gradients at and beside In and Sn. In our tests it moved some heavy elements' by next to nothing, and Bi's in Bi₂Se₃ by over half.", "The remaining notes are on the crystal's structure and ground state.", "r²SCAN puts grey tin, the reference for Sn, about 0.1 eV per atom too far below white tin, the metal (against the real difference in Mehl et al., arXiv:2010.07168). So a metal's formation energy can be about 0.1 eV too high for each Sn atom, as our fit to measured intermetallics also finds, with a wide scatter. That changes its energy above the hull only where elemental Sn is a competing phase."], "caution": "Some of these results are doubtful; see the notes after them.", "values": {"sites": {"Mg": {"Vzz_1e21_V_per_m2": null}, "Ag1": {"Vzz_1e21_V_per_m2": -3.07, "asymmetry": 0.02}, "Ag2": {"Vzz_1e21_V_per_m2": -3.88, "asymmetry": 0.01}, "Ag3": {"Vzz_1e21_V_per_m2": -2.6, "asymmetry": 0.48}, "In": {"Vzz_1e21_V_per_m2": -10.9, "asymmetry": 0.0, "Vzz_axis": "along c (towards a neighbouring Ag)", "isotope": "115In", "quadrupole_coupling_size_MHz": 203, "highest_NQR_line_MHz": 33.8}, "Sn": {"Vzz_1e21_V_per_m2": -7.71, "asymmetry": 0.02}}}, "structure": {"cell": {"a": 3.979, "c": 31.406}, "sites": [["Mg", "2a", 0, 0, 0], ["Ag", "2b", 0, 0, 0.5], ["Ag", "4e", 0, 0, 0.2707], ["Ag", "8g", 0, 0.5, 0.0689], ["In", "4e", 0, 0, 0.3623], ["Sn", "4e", 0, 0, 0.1821]], "relaxed_in": "r²SCAN", "starting_structure": "a calculated one from the Alexandria database"}, "ground_state": {"method": "r²SCAN", "program": "dft", "energy_above_hull_meV_per_atom": 123, "magnetic_order": "none"}, "notes_on_the_results": {"notes": ["In 10²¹ V/m², Vzz comes out as −0.03 (asymmetry 0.09) at Mg. That isn't given as a value, since it changes much with the k-points.", "By Löwdin's projections, In's p orbital along the axis of Vzz holds 0.94 electrons, and the two across it 0.66 each on average. These counts move charge from anions to cations, so they compare only between sites with like neighbours, and to about 0.03 electron. In our tests such counts followed large changes of a gradient, but not always those of about 10%.", "At Ag1, Ag2, Ag3 and Sn, a coarser mesh of k-points may change the gradient by up to a quarter, or by 0.04 × 10²¹ V/m² where it is small.", "The remaining notes are on the crystal's structure and ground state.", "The crystal's relaxation began in space group C2/m with 12 atoms in the primitive cell, and ended within 0.03 Å of the higher symmetry of space group I4/mmm."]}, "run_times": {"this_property": ["r²SCAN single point with electric field gradients, 2 runs (12 atoms): 32 s (405 k-points) and 46 s (864 k-points) on 16 vCPUs (Intel Xeon).", "r²SCAN single point (12 atoms, 405 k-points): 20 s on 16 vCPUs (Intel Xeon).", "Together these used 26 vCPU-minutes."]}}